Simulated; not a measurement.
{"formula": "GdAl22O34", "space_group": "P-1", "property": "magnetic ground state among collinear orders", "method": {"name": "r²SCAN", "program": "dft", "known_error": "On compounds whose moments are Gd's in our tests, it told rightly whether a magnet has a net moment or is an antiferromagnet in 74 of 88, and gave a net moment to 14 of the 68 antiferromagnets. Its competing phases and elements may have used one too. Put on one zero, their energies agreed within 0.13 meV per atom in nine of ten, but about one magnetic run in fifty ended in another state."}, "notes": ["The moments are spins alone, and a site's is that within a sphere whose radius is about 0.4 of its atom's shortest bond."], "caution": "Some of these results are doubtful; see the notes after them.", "values": {"magnetic_order": "antiferromagnetic", "kind_of_order_is_decided_in_this_method": true, "net_moment_μB_per_formula_unit": 0.0, "site_moments_μB": {"Gd": [7.13, -7.13]}, "list_of_orders": [{"order": "the ground state's order (spins opposed in all of the Gd–Gd pairs at 5.59 Å, all at 9.71 Å and all at 11.66 Å)", "energy_meV_per_magnetic_atom": -27}, {"order": "spins opposed in all of the Gd–Gd pairs at 5.59 Å, all at 9.71 Å and none at 11.66 Å", "energy_meV_per_magnetic_atom": -27}, {"order": "spins opposed in all of the Gd–Gd pairs at 5.59 Å, none at 9.71 Å and all at 11.66 Å", "energy_meV_per_magnetic_atom": -27}, {"order": "spins opposed in all of the Gd–Gd pairs at 5.59 Å, none at 9.71 Å and none at 11.66 Å", "energy_meV_per_magnetic_atom": -27}, {"order": "parallel spins", "energy_meV_per_magnetic_atom": 0}]}, "structure": {"cell": {"a": 5.592, "b": 9.711, "c": 11.664, "alpha": 97.9, "beta": 103.56, "gamma": 90.2}, "sites": [["Gd", "1a", 0, 0, 0], ["Al", "1b", 0, 0, 0.5], ["Al", "1h", 0.5, 0.5, 0.5], ["Al", "2i", 0.0243, 0.674, 0.5489], ["Al", "2i", 0.104, 0.2034, 0.718], ["Al", "2i", 0.1444, 0.5485, 0.2837], ["Al", "2i", 0.1543, 0.0509, 0.2946], ["Al", "2i", 0.1704, 0.7231, 0.8505], ["Al", "2i", 0.3298, 0.775, 0.1472], ["Al", "2i", 0.3533, 0.4511, 0.7168], ["Al", "2i", 0.3553, 0.9511, 0.7165], ["Al", "2i", 0.3966, 0.2979, 0.2855], ["Al", "2i", 0.4757, 0.8241, 0.4472], ["O", "2i", 0.0444, 0.8597, 0.5983], ["O", "2i", 0.055, 0.3508, 0.6126], ["O", "2i", 0.1116, 0.7027, 0.2106], ["O", "2i", 0.1121, 0.1963, 0.2076], ["O", "2i", 0.1321, 0.0442, 0.7882], ["O", "2i", 0.1418, 0.5464, 0.7925], ["O", "2i", 0.1878, 0.907, 0.4002], ["O", "2i", 0.2112, 0.7873, 0.9991], ["O", "2i", 0.2156, 0.4037, 0.3992], ["O", "2i", 0.2845, 0.0939, 0.604], ["O", "2i", 0.312, 0.5943, 0.5985], ["O", "2i", 0.3522, 0.9566, 0.2066], ["O", "2i", 0.3621, 0.4527, 0.2158], ["O", "2i", 0.3898, 0.2979, 0.794], ["O", "2i", 0.3891, 0.7967, 0.7874], ["O", "2i", 0.4481, 0.1482, 0.3913], ["O", "2i", 0.4529, 0.6402, 0.3996]], "relaxed_in": "r²SCAN", "starting_structure": "a calculated one from the Materials Project"}, "ground_state": {"method": "r²SCAN", "program": "dft", "energy_above_hull_meV_per_atom": 62}, "notes_on_the_results": {"notes": ["By their coarse meshes of k-points, the list's energies can be several meV off.", "Spins are opposed in all of the Gd–Gd pairs at 5.59 Å. The spins form alternating (1 1 −1) layers, 4.8 Å apart.", "This is the lowest state found from eight collinear starts. The list's distances and energies, per Gd, are from rougher runs with fewer k-points, on the structure relaxed from parallel spins. With the full k-points, and relaxed only where that promised a gain, this state lies 28 meV per Gd below parallel spins. Relaxing this order promised next to no gain, so its structure is the one to which the parallel start relaxed. The list leaves out further states, from 0.0 up. In the list, the state at 0 is a metal.", "In r²SCAN, a gap as narrow as this crystal's is often half the real one, or less."]}}